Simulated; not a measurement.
{"formula": "SrAgGa", "space_group": "P6_3/mmc", "property": "Bader charges", "method": {"name": "r²SCAN, with Bader's analysis of the density", "program": "our DFT code", "known_error": "In our tests on over 100 crystals, our DFT code's and VASP's mean charges of an element differed by 0.01 e in the median, and by about 0.3 e at most, in perchlorates, where our DFT code's match a calculation with all the electrons."}, "notes": ["A Bader charge is not an oxidation state: in a salt it's usually smaller, and in an alloy it also counts how the atoms share the space.", "Our own script averages the atoms' charges, and gives any maximum of the density on a bond between two like atoms of a non-metal or metalloid to those atoms.", "Electrons between the atoms, as in an electride, count as an atom's unless the density has a maximum there."], "structure": {"cell": {"a": 4.622, "c": 8.393}, "sites": [["Sr", "2a", 0, 0, 0], ["Ag", "2c", "1/3", "2/3", 0.25], ["Ga", "2d", "1/3", "2/3", 0.75]], "relaxed_in": "r²SCAN", "starting_structure": "a calculated one from the Alexandria database"}, "values": {"mean_charges_e": {"Sr": 1.38, "Ag": -0.9, "Ga": -0.48}, "mean_basin_volumes_Å3": {"Sr": 20.2, "Ag": 30.1, "Ga": 27.3}}, "ground_state": {"method": "r²SCAN", "program": "our DFT code", "energy_above_hull_meV_per_atom": 85, "magnetic_order": "none"}, "notes_on_the_results": {"notes": ["The remaining notes are on the crystal's structure and ground state.", "Another structure of this formula, one from Alexandria in space group C2/m, lies 42 meV per atom below the crystal."]}, "run_times": {"this_property": ["Our DFT code, r²SCAN single point with Bader charges (6 atoms, 726 k-points): 16 s on 4 vCPUs (Intel Xeon)."]}}